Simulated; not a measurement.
{"formula": "Y3RhPt2ZnIn2", "space_group": "Amm2", "property": "orbital make-up of the electronic states", "method": {"name": "r²SCAN, with Löwdin's projections of the states", "program": "our DFT code", "known_error": "In our tests on 61 crystals, our DFT code and VASP agreed within 0.05 eV on a centre and 1 point on a share nine times in ten, but another choice of orbitals often changes a share by 10 to 60% of itself, and typically moves a centre by 0.1 eV, or by 0.3 for an early metal's d and 0.7 for a metal's p."}, "notes": ["Our DFT code projects the states on free atoms' orbitals, made orthogonal by Löwdin's method, and our own script averages over energy, so counts and shares are approximate.", "A shell's centre is the mean energy of the middle 80% of its filled states, over all its element's atoms, and its marks are the means around their 10% and 90% points. Its count includes its share of the bonds, so a formally empty shell has one too.", "In our tests against measurement (in arXiv:1505.05245 and arXiv:2007.11150), r²SCAN put the d states of Zn and Cd 1.6 to 3.2 eV too high.", "Energies are from the Fermi level, and states are counted down to −12 eV, or −17 for Y 4d, Zn 3d, In 5s and In 5p. A shell may have gaps between its marks, so its centre is a mean and needn't be a level. Weight in a distant band can pull a mark far out, and the centre too.", "Densities of states are of both spins, and are converged to about 5%, except beside narrow peaks and in dips. Those at the Fermi level are averaged over about 0.1 eV, so beside a steep edge they take in its tail.", "The rest of the states lies in shells that aren't named, such as most elements' outer s, or in no orbital, as between the atoms. Most metals' empty p shells aren't projected on, so their neighbours' counts and shares take in part of that weight.", "The d shell of Y is wide enough to take in part of the neighbours' states, so its weight in the filled states and at the Fermi level can be too high.", "These states are calculated without spin–orbit coupling, which would split In 5p and Pt 5d."], "values": {"filled_shells": {"Y 4d": {"electrons_per_atom": 2.1, "centre_eV": -2.64, "lower_mark_eV": -5.6, "upper_mark_eV": -0.3}, "Rh 4d": {"electrons_per_atom": 8.6, "centre_eV": -2.26, "lower_mark_eV": -3.7, "upper_mark_eV": -1.1}, "Pt 5d": {"electrons_per_atom": 9.0, "centre_eV": -3.47, "lower_mark_eV": -4.3, "upper_mark_eV": -2.5}, "Zn 3d": {"electrons_per_atom": 9.9, "centre_eV": -7.12, "lower_mark_eV": -7.2, "upper_mark_eV": -7.0}, "In 5s": {"electrons_per_atom": 1.2, "centre_eV": -6.02, "lower_mark_eV": -7.9, "upper_mark_eV": -1.8}, "In 5p": {"electrons_per_atom": 2.2, "centre_eV": -2.77, "lower_mark_eV": -5.8, "upper_mark_eV": -0.3}}, "states_at_the_fermi_level_per_eV_per_atom": 0.68, "mean_states_per_eV_per_atom_in_ranges_from_the_fermi_level": {"−1.5 to 0 eV": 0.49, "−0.3 to 0 eV": 0.65, "0 to 0.3 eV": 0.69, "0 to 1.5 eV": 0.47}, "shares_at_the_fermi_level_percent": {"Y 4d": 45, "In 5p": 21, "Rh 4d": 9, "Pt 5d": 6, "In 5s": 1, "the rest": 18}, "states_at_the_fermi_level_per_eV_per_atom_of_its_element": {"Y 4d": 0.91, "Rh 4d": 0.53, "Pt 5d": 0.18, "Zn 3d": 0.011, "In 5s": 0.045, "In 5p": 0.64}}, "structure": {"cell": {"a": 3.829, "b": 12.943, "c": 7.55}, "sites": [["Y", "2a", 0, 0, 0], ["Y", "4d", 0, 0.198, 0.3696], ["Rh", "2a", 0, 0, 0.5499], ["Pt", "4e", 0.5, 0.1675, 0.0756], ["Zn", "2b", 0.5, 0, 0.3173], ["In", "4e", 0.5, 0.122, 0.7034]], "relaxed_in": "r²SCAN", "starting_structure": "a calculated one from the Open Quantum Materials Database"}, "ground_state": {"method": "r²SCAN", "program": "our DFT code", "energy_above_hull_meV_per_atom": 12, "magnetic_order": "none"}, "notes_on_the_results": {"notes": ["Within 1.5 eV of the Fermi level the density of states, per eV and atom and averaged over about 0.1 eV, is highest (0.70) at +0.10 eV. It stays above half of that from −1.28 to +1.03 eV. Within 1.5 eV of the Fermi level it is lowest (0.26) at +1.25 eV."]}, "run_times": {"this_property": ["Our DFT code, r²SCAN single point with density of states (9 atoms, 324 k-points, 1,700-point k-mesh for the density of states): 52 s on 16 vCPUs (AMD EPYC)."]}}